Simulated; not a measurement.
{"material": "ZnO with Sc on 8.33% of the cation sites and compensating vacancies on 4.17% of the cation sites, stress-free", "wanted": "its permittivity, stiffness and piezoelectric constants", "series": ["ZnO with 4 X on cation sites and 2 cation vacancies, in a cell of 48 formula units, stress-free: the element X changes", "ZnO with 2n Sc on cation sites and n cation vacancies, in a cell of 48 formula units, stress-free: the number n changes"], "method": "Plane-wave PAW DFT in our DFT code, at 0 K, in a neutral periodic cell of 48 formula units, Zn42Sc4O48, with a smooth cutoff centred at 570 eV (510 in HSE06). Structures were searched with the learned potential PET-MAD, and relaxed on the forces of r²SCAN+rVV10. The cations are in one fixed quasi-random arrangement. Vacancies and guest anions are on the lowest sites that a search of the stress-free phase found. The cell's a and c are relaxed, and it keeps its hexagonal shape. Values in r²SCAN, PBEsol, LDA and HSE06 are each relaxed again in that functional, on its own lattice. Gaps are between the last filled and the first empty level on four k-points that include Γ, after a search for lower electronic states. Optical permittivities and Born charges are by perturbation theory, on k-points that our DFT code refines. The ions' harmonic response, the stiffness and the Berry phases are by finite differences on a shifted 2×2×2 k-mesh, and in HSE06 on those four points.", "definitions": "Permittivities are relative and at fixed strain, stiffnesses are at fixed field, and piezoelectric constants are the proper ones. All are those of one domain, with no part from moving walls, hopping defects or a change of phase. Axis 3 is c, from a cation to the anion that it bonds along c, and the tensors are averaged about it. d33f = e33/C33 and e31f = e31 − e33·C13/C33 are a clamped film's, kt² = e33²/(e33² + ε₀·ε33·C33), and the sound speed is the longitudinal one at open circuit. The effective polar frequency is that at which one vibration with all the Born charges' strength would give the ions' part of the permittivity. The shifts are means along axis 3, for a field or a strain along it, and linearity is tested only there. Coordinations are Hoppe's effective ones.", "known_errors": ["Mean errors of r²SCAN+rVV10 against measurements at room temperature, with marks that were set beforehand: undoped wurtzites' stiffness, 5% on 15 values (mark 10%); undoped wurtzites' piezoelectric constants, 17% on 6 values (mark 20%); undoped wurtzites' static permittivity, 8% on 5 values (mark 15%); d33 in wurtzite alloys other than AlScN, 57% on 4 values (mark 30%), which misses; their gain in d33, 37% on 6 changes with doping (mark 50%); wurtzites' optical permittivity, 12% on 11 values (mark 10%) and 37% on 5 changes with doping (mark 50%), which misses.", "For ZnO and its alloys alone, the sizes were off by these amounts: static permittivity +12 to +18% (2 values); constants e +9 to +43% (3 values); constants d +71 to +122% (2 values); stiffness −19 to +14% (5 values); optical permittivity +13 to +20% (7 values).", "Most alloys' measured values are films' or resonators', and laboratories differ by up to about half, so that error may not all be the method's. Strained films, GaN's piezoelectric constants and hosts other than AlN, GaN and ZnO weren't checked against measurements.", "Against denser k-meshes, in three alloys, the semilocal permittivities, stiffnesses and e33 moved by 0.2% at most, and the shears' e by under 2%.", "In 8 polar cells VASP, along our DFT code's patterns of shifts, differed on average by 12.6% in the ions' part of ε33, 1.2% in e33 and 0.3% in C33.", "In 12 nitride alloys, the standard deviation between two or three quasi-random arrangements was 0 to 8% in e33, 1 to 12% in d33f and 0 to 5% in ε33."], "doubts": ["Some of these results are doubtful; see the notes after them."], "phases": {"wurtzite": {"static_permittivity_33": {"r²SCAN+rVV10": 12.41, "r²SCAN": 13.86, "PBEsol": 19.03, "LDA": 13.4, "HSE06": 12.71}, "static_permittivity_11": {"r²SCAN+rVV10": 8.49, "r²SCAN": 8.58, "PBEsol": 9.42, "LDA": 8.9, "HSE06": 8.1}, "optical_permittivity_33": {"r²SCAN+rVV10": 4.16, "r²SCAN": 4.13, "PBEsol": 4.74, "LDA": 4.63, "HSE06": 3.66}, "optical_permittivity_11": {"r²SCAN+rVV10": 4.12, "r²SCAN": 4.08, "PBEsol": 4.67, "LDA": 4.57, "HSE06": 3.62}, "e33_C_per_m2": {"r²SCAN+rVV10": 1.86, "r²SCAN": 2.07, "PBEsol": 3.15, "LDA": 1.92, "HSE06": 2.52}, "e31_C_per_m2": {"r²SCAN+rVV10": -0.56, "r²SCAN": -0.5, "PBEsol": -0.39, "LDA": -0.57, "HSE06": -0.41}, "e15_C_per_m2": {"r²SCAN+rVV10": -0.42, "r²SCAN": -0.39, "PBEsol": -0.39, "LDA": -0.42, "HSE06": -0.35}, "d33_pm_per_V": {"r²SCAN+rVV10": 24.4, "r²SCAN": 25.8, "PBEsol": 52.0, "LDA": 22.6, "HSE06": 44.0}, "d31_pm_per_V": {"r²SCAN+rVV10": -9.8, "r²SCAN": -9.9, "PBEsol": -17.4, "LDA": -9.2, "HSE06": -14.2}, "d15_pm_per_V": {"r²SCAN+rVV10": -11.3, "r²SCAN": -10.3, "PBEsol": -11.0, "LDA": -11.4, "HSE06": -8.5}, "d33f_pm_per_V": {"r²SCAN+rVV10": 11.76, "r²SCAN": 13.43, "PBEsol": 26.2, "LDA": 11.21, "HSE06": 22.29}, "e31f_C_per_m2": {"r²SCAN+rVV10": -1.76, "r²SCAN": -1.8, "PBEsol": -2.72, "LDA": -1.75, "HSE06": -2.34}, "thickness_coupling_kt2_percent": {"r²SCAN+rVV10": 16.6, "r²SCAN": 18.5, "PBEsol": 32.9, "LDA": 15.3, "HSE06": 33.3}, "C33_GPa": {"r²SCAN+rVV10": 158, "r²SCAN": 154, "PBEsol": 120, "LDA": 171, "HSE06": 113}, "C11_GPa": {"r²SCAN+rVV10": 187, "r²SCAN": 186, "PBEsol": 178, "LDA": 194, "HSE06": 188}, "C12_GPa": {"r²SCAN+rVV10": 122, "r²SCAN": 117, "PBEsol": 111, "LDA": 124, "HSE06": 109}, "C13_GPa": {"r²SCAN+rVV10": 101, "r²SCAN": 97, "PBEsol": 89, "LDA": 105, "HSE06": 87}, "C44_GPa": {"r²SCAN+rVV10": 37, "r²SCAN": 38, "PBEsol": 35, "LDA": 37, "HSE06": 41}, "sound_speed_along_c_km_per_s": {"r²SCAN+rVV10": 5.93, "r²SCAN": 5.95, "PBEsol": 5.78, "LDA": 6.01, "HSE06": 5.67}, "gap_eV": {"r²SCAN+rVV10": 1.57, "r²SCAN": 1.59, "PBEsol": 1.06, "LDA": 1.16, "HSE06": 2.75}, "lattice_constants_A": {"r²SCAN+rVV10": [3.266, 5.112], "r²SCAN": [3.275, 5.139], "PBEsol": [3.265, 5.149], "LDA": [3.226, 5.077], "HSE06": [3.283, 5.184]}, "what_explains_them_in_r²SCAN+rVV10": {"c_over_a": 1.565, "mean_u": 0.3961, "least_and_most_buckling_of_a_column_A": [0.08, 0.59], "volume_per_cation_site_A3": 23.61, "density_g_per_cm3": 5.412, "by_element": {"Zn": {"coordination": 4.0, "bond_A": 1.967, "bader_charge_e": 1.29, "born_charge_11_33_e": [2.07, 2.1], "shift_against_O_pm_per_MV_per_cm": 0.41, "shift_against_O_pm_per_percent_of_strain": 1.54}, "Sc": {"coordination": 4.1, "bond_A": 2.012, "bader_charge_e": 2.04, "born_charge_11_33_e": [3.22, 3.55], "shift_against_O_pm_per_MV_per_cm": 1.18, "shift_against_O_pm_per_percent_of_strain": 3.01}, "O": {"coordination": 3.8, "bond_A": 1.97, "bader_charge_e": -1.3, "born_charge_11_33_e": [-2.08, -2.14]}}, "largest_shear_stress_that_the_held_shape_leaves_GPa": 0.2, "vacancies'_and_guest_anions'_sites": [{"what": "cation vacancy", "bonded_sites": ["O", "O", "O", "O"], "nearest_dopant_A": 3.2, "nearest_vacancy_A": 4.6}, {"what": "cation vacancy", "bonded_sites": ["O", "O", "O", "O"], "nearest_dopant_A": 3.2, "nearest_vacancy_A": 4.6}], "effective_polar_frequency_11_33_per_cm": [411, 306], "ions'_part_of_the_permittivity_33": {"linear": 8.24, "between fields of ±1 MV/cm": 8.25}, "with_the_ions_clamped": {"e33_C_per_m2": -0.59, "C33_GPa": 284}, "ions'_part_of_e33_C_per_m2": {"linear": 2.45, "between strains of ±0.5%": 2.47}}}}, "changes": {"from": "ZnO, stress-free", "the wurtzite phase's static permittivity along c": {"r²SCAN+rVV10": 2.89, "r²SCAN": 4.21, "PBEsol": 8.17, "LDA": 3.29, "HSE06": 3.67, "methods_agree_on_the_sign": "yes"}, "the wurtzite phase's e33, in C/m²": {"r²SCAN+rVV10": 0.53, "r²SCAN": 0.81, "PBEsol": 1.9, "LDA": 0.6, "HSE06": 1.36, "methods_agree_on_the_sign": "yes"}, "the wurtzite phase's d33 with its plane clamped, in pm/V": {"r²SCAN+rVV10": 5.81, "r²SCAN": 7.72, "PBEsol": 20.45, "LDA": 5.7, "HSE06": 16.99, "methods_agree_on_the_sign": "yes"}, "the wurtzite phase's thickness coupling kt², in %": {"r²SCAN+rVV10": 8.0, "r²SCAN": 10.7, "PBEsol": 26.0, "LDA": 7.8, "HSE06": 26.2, "methods_agree_on_the_sign": "yes"}, "the wurtzite phase's C33, in GPa": {"r²SCAN+rVV10": -65, "r²SCAN": -67, "PBEsol": -97, "LDA": -68, "HSE06": -106, "methods_agree_on_the_sign": "yes"}}, "r²SCAN+rVV10_structure_of_the_wurtzite_phase": {"cell_A": [[9.798, 0.0, 0.0], [0.0, 11.314, 0.0], [0.0, 0.0, 10.223]], "fractional_positions": {"Zn": "0.9998 0.0005 0.0011; 0.1663 0.2509 0.0010; 0.9999 0.1663 0.2539; 0.1583 0.4148 0.2445; 0.9961 0.9988 0.5050; 0.1642 0.2512 0.5070; 0.0013 0.1674 0.7531; 0.1693 0.4202 0.7577; 0.9998 0.5004 0.0023; 0.1661 0.7474 0.9990; 0.9981 0.6648 0.2543; 0.1589 0.9157 0.2476; 0.0000 0.5006 0.5023; 0.1631 0.7476 0.5047; 0.9986 0.6660 0.7509; 0.1666 0.9158 0.7571; 0.3329 0.0028 0.0110; 0.5012 0.2550 0.0074; 0.3351 0.1741 0.2471; 0.5081 0.2437 0.4936; 0.3325 0.1635 0.7577; 0.3409 0.4967 0.0287; 0.4937 0.7515 0.9774; 0.3281 0.6804 0.2485; 0.5016 0.9180 0.2472; 0.3292 0.6643 0.7500; 0.5019 0.9161 0.7518; 0.6664 0.0028 0.0017; 0.8343 0.2489 0.0039; 0.6652 0.1674 0.2494; 0.8277 0.4133 0.2510; 0.6703 0.9965 0.5011; 0.8367 0.2478 0.5018; 0.6704 0.1633 0.7536; 0.8406 0.4144 0.7541; 0.6635 0.4932 0.9998; 0.8355 0.7517 0.9997; 0.8337 0.9187 0.2522; 0.6805 0.5026 0.5003; 0.8274 0.7486 0.5025; 0.6691 0.6706 0.7575; 0.8344 0.9168 0.7521", "Sc": "0.3343 0.9972 0.4923; 0.4981 0.4182 0.7232; 0.3409 0.5022 0.4512; 0.6597 0.6648 0.2415", "O": "0.9972 0.0020 0.1940; 0.1640 0.2492 0.1947; 0.0038 0.1639 0.4477; 0.1627 0.4132 0.4429; 0.0022 0.0006 0.6975; 0.1693 0.2519 0.6996; 0.0010 0.1667 0.9453; 0.1720 0.4190 0.9512; 0.9951 0.5002 0.1950; 0.1572 0.7524 0.1916; 0.9974 0.6659 0.4472; 0.1603 0.9145 0.4439; 0.0034 0.4994 0.6958; 0.1644 0.7515 0.6976; 0.9985 0.6659 0.9435; 0.1685 0.9171 0.9486; 0.3272 0.0009 0.2061; 0.5013 0.2408 0.1933; 0.3325 0.1710 0.4466; 0.5098 0.4145 0.5025; 0.3325 0.9991 0.6900; 0.5001 0.2414 0.6961; 0.3331 0.1674 0.9478; 0.4943 0.4179 0.9289; 0.3270 0.5056 0.2239; 0.4923 0.7555 0.1806; 0.3224 0.6712 0.4400; 0.5037 0.9318 0.4366; 0.3245 0.5030 0.6743; 0.4977 0.7482 0.7422; 0.3266 0.6562 0.9495; 0.4974 0.9250 0.9477; 0.6696 0.9988 0.1937; 0.8353 0.2476 0.1963; 0.6736 0.1643 0.4447; 0.8395 0.4121 0.4452; 0.6679 0.9988 0.6947; 0.8347 0.2491 0.6953; 0.6674 0.1694 0.9447; 0.8355 0.4143 0.9451; 0.6755 0.5015 0.1878; 0.8344 0.7525 0.1944; 0.6806 0.6576 0.4311; 0.8355 0.9144 0.4453; 0.6770 0.5037 0.7008; 0.8337 0.7509 0.6956; 0.6695 0.6645 0.9561; 0.8334 0.9180 0.9447"}}, "notes_on_the_results": {"doubts": ["The methods disagree widely on the wurtzite phase's d33 with its plane clamped, in pm/V: from 11.21 to 26.2."]}, "run_times": ["one phase's search with PET-MAD, and its r²SCAN+rVV10 relaxations in our DFT code, 2 runs (94 atoms): 1,324 to 2,230 s each on 8 vCPUs (Intel Xeon).", "r²SCAN+rVV10 relaxations and responses to fields and strains, for 1 phase, in our DFT code (94 atoms): 10,571 s on 16 vCPUs (Intel Xeon).", "the phases relaxed again in r²SCAN, in our DFT code, with steps from PET-MAD (94 atoms): 104 s on 8 vCPUs (Intel Xeon).", "r²SCAN relaxations and responses to fields and strains, for 1 phase, in our DFT code (94 atoms): 5,684 s on 16 vCPUs (Intel Xeon).", "the phases relaxed again in PBEsol, in our DFT code, with steps from PET-MAD (94 atoms): 55 s on 8 vCPUs (AMD EPYC).", "PBEsol relaxations and responses to fields and strains, for 1 phase, in our DFT code (94 atoms): 4,549 s on 16 vCPUs (Intel Xeon).", "the phases relaxed again in LDA, in our DFT code, with steps from PET-MAD (94 atoms): 39 s on 8 vCPUs (AMD EPYC).", "LDA relaxations and responses to fields and strains, for 1 phase, in our DFT code (94 atoms): 3,634 s on 16 vCPUs (Intel Xeon).", "HSE06 relaxations and responses to fields and strains, for 1 phase, in our DFT code (94 atoms): 10,996 s on 16 vCPUs (AMD EPYC)."]}